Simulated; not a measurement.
{"formula": "UPdGe", "space_group": "Pnma", "property": "plasma frequency and Fermi velocity", "method": {"name": "r²SCAN", "program": "The DFT code and BoltzTraP2 26.3.1", "known_error": "In our tests on 28 metals, its plasma frequencies missed the measured ones by 13% in the median and were mostly too high, most of all in the magnets Fe and FeSn, at 1.7 and 2.6 times the measured."}, "notes": ["BoltzTraP2 interpolated the bands from 375 irreducible k-points. The sums over the Fermi surface are at 300 K, without spin–orbit coupling. The plasma frequency is Drude's, unscreened. All electrons are taken to have one mean free path λ, which isn't calculated. Correlations that make electrons heavier are left out.", "In reality an actinide's 5f bands are much changed by spin–orbit coupling and by correlation, which are left out, so these figures are only a rough guide wherever those bands reach the Fermi level.", "These are the figures of the magnetic order that is given, and can change much with that order.", "The remaining notes are on the crystal's structure and ground state.", "A partly filled 5f shell has several states in r²SCAN, and a calculation can end in one that is up to 0.1 eV per atom above the lowest, with another gap and another ranking of the magnetic orders. In our tests, r²SCAN's volumes for metals with moments on uranium ran from 4% too small to 7% too large.", "DFT can miss strong correlation in the 5f bands of uranium, so the real states at the Fermi level may be quite different.", "r²SCAN can give a metal moments that are too large, or that the real one lacks, and can choose the wrong order."], "caution": "The crystal's structure or ground state is in some doubt; see the notes after the results.", "values": {"plasma_frequency_eV": 1.22, "rms_fermi_velocity_1e5_m_per_s": 1.41, "resistivity_times_mean_free_path_1e-16_ohm_m2": 51.1, "lowest_plasma_frequency_eV": 0.96, "highest_plasma_frequency_eV": 1.56, "resistivity_times_mean_free_path_along_best_axis_1e-16_ohm_m2": 32.4, "resistivity_times_mean_free_path_along_worst_axis_1e-16_ohm_m2": 75.7}, "structure": {"cell": {"a": 7.169, "b": 4.5, "c": 7.495}, "sites": [["U", "4c", 0.0065, 0.25, 0.2184], ["Pd", "4c", 0.2931, 0.25, 0.9224], ["Ge", "4c", 0.2094, 0.25, 0.5881]], "relaxed_in": "r²SCAN", "starting_structure": "a calculated one from the Materials Project"}, "ground_state": {"method": "r²SCAN", "program": "dft", "energy_above_hull_meV_per_atom": 0, "magnetic_order": "antiferromagnetic"}, "notes_on_the_results": {"notes": ["The plasma frequency is 1.56 eV along a, 1.04 along b and 0.96 along c, with a root mean square of 1.22. On their own k-mesh, these sums have 0.57 states per eV and atom at the Fermi level.", "The resistivity times λ is 32.4 × 10⁻¹⁶ Ω m² along a, 68.3 along b and 75.7 along c, with a harmonic mean of 51.1.", "The remaining notes are on the crystal's structure and ground state.", "The ground state's moments on uranium are the spins alone, without the orbital moments that spin–orbit coupling brings. The real moments on uranium, and their order, may be quite different, and in many such metals they vanish."]}, "run_times": {"this_property": ["r²SCAN single point with band energies, 5 runs (12 atoms, 400 k-points, spin-polarised): from 3.6 min (bands at 69 k-points) to 5.7 min (bands at 375 k-points) on 16 vCPUs (AMD EPYC), summing to 25 min.", "BoltzTraP2, band interpolation and Boltzmann transport, 3 runs (12 atoms): from 4 s (16 bands, 69 irreducible k-points) to 6 s (18 bands, 375 irreducible k-points) on 4 vCPUs (AMD EPYC), summing to 15 s.", "Together these used 6.6 vCPU-hours."]}}